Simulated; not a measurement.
{"series": "Core levels after adsorption of aniline on Si₀.₅Ge₀.₅(100)", "what_changes": "how the surface is ended", "about": "These values are gathered from the members' own records, and the series may have further members that aren't given here. A pair of members is compared in the methods that have both. The methods disagree on it if two put it in opposite orders, each by more than any stated margin, and it's otherwise too close to tell if one is within that margin. Signs are counted likewise. A percentage is null where the mean size is within the margin. Agreement between methods doesn't show that they're right.", "quantities": [{"quantity": "N 1s binding energy from the clean face's vacuum level, in eV", "methods_and_checks": ["Plane-wave PAW DFT in VASP 6.6.1, as the difference of total energies with and without a core hole, corrected on a surface for the hole's periodic images. Each functional takes the same structure, which r²SCAN+rVV10 in our DFT code relaxed, mostly from a learned potential's proposal. Each element's binding energies are tied to one measured line, so the functionals' agreement on their size shows little, and it's their changes between members that test them. The runs have a frozen core, and on our test molecules r²SCAN's 2p shifts of Al, Si, P and S were on average 6 to 7% larger than all-electron PySCF's, by up to 0.6 eV, and some metals' were off by as large a share or more. A small shift whose initial- and final-state parts nearly cancel can be off by a larger one. A member with unlike atoms of an element gives the sort that its note names. Unless the quantity names an element, that atom can be of another element from one member to the next, as the one that binds comes first. Outside metals each face has its own zero, its vacuum level, so a change of binding energy between faces includes that of their potentials, and spectra wouldn't show it as it stands. Members can differ in their site and coverage, and their own records have the known errors."], "members": [{"member": "bare Si₀.₅Ge₀.₅(100), with buckled dimers (p(2×2))", "note": "1s of N in aniline, bonded to 2 H and C, and to Si of the surface", "r²SCAN": 406.35, "HSE06": 406.38, "PBEsol": 406.21}, {"member": "Si₀.₅Ge₀.₅(100)-(2×1), with one Cl on each dimer atom", "note": "1s of N in aniline, bonded to 2 H and C, and to Si of the surface", "r²SCAN": 406.19, "HSE06": 406.27, "PBEsol": 406.06}], "agreement": {"margin": 0.1, "all methods": {"on_each_member's_sign": {"agree": 2, "disagree": 0}, "on_each_pair's_order": {"agree": 1, "disagree": 0}}, "HSE06 against r²SCAN": {"on_each_member's_sign": {"agree": 2, "disagree": 0}, "on_each_pair's_order": {"agree": 1, "disagree": 0}, "mean_difference": 0.055, "mean_absolute_difference_as_percent_of_the_mean_size": 0.0, "mean_absolute_difference_in_changes_between_members_as_percent_of_their_mean_size": 31.3}, "PBEsol against r²SCAN": {"on_each_member's_sign": {"agree": 2, "disagree": 0}, "on_each_pair's_order": {"agree": 1, "disagree": 0}, "mean_difference": -0.135, "mean_absolute_difference_as_percent_of_the_mean_size": 0.0, "mean_absolute_difference_in_changes_between_members_as_percent_of_their_mean_size": 6.3}}}, {"quantity": "shift from free aniline's N bonded to 2 H and C, in eV", "methods_and_checks": ["Plane-wave PAW DFT in VASP 6.6.1, as the difference of total energies with and without a core hole, corrected on a surface for the hole's periodic images. Each functional takes the same structure, which r²SCAN+rVV10 in our DFT code relaxed, mostly from a learned potential's proposal. Each element's binding energies are tied to one measured line, so the functionals' agreement on their size shows little, and it's their changes between members that test them. The runs have a frozen core, and on our test molecules r²SCAN's 2p shifts of Al, Si, P and S were on average 6 to 7% larger than all-electron PySCF's, by up to 0.6 eV, and some metals' were off by as large a share or more. A small shift whose initial- and final-state parts nearly cancel can be off by a larger one. A member with unlike atoms of an element gives the sort that its note names. Unless the quantity names an element, that atom can be of another element from one member to the next, as the one that binds comes first. Outside metals each face has its own zero, its vacuum level, so a change of binding energy between faces includes that of their potentials, and spectra wouldn't show it as it stands. Members can differ in their site and coverage, and their own records have the known errors."], "members": [{"member": "bare Si₀.₅Ge₀.₅(100), with buckled dimers (p(2×2))", "note": "1s of N in aniline, bonded to 2 H and C, and to Si of the surface; counted from free aniline's N bonded to 2 H and C", "r²SCAN": 1.07, "HSE06": 1.1, "PBEsol": 0.9}, {"member": "Si₀.₅Ge₀.₅(100)-(2×1), with one Cl on each dimer atom", "note": "1s of N in aniline, bonded to 2 H and C, and to Si of the surface; counted from free aniline's N bonded to 2 H and C", "r²SCAN": 0.9, "HSE06": 1.0, "PBEsol": 0.75}], "agreement": {"margin": 0.1, "all methods": {"on_each_member's_sign": {"agree": 2, "disagree": 0}, "on_each_pair's_order": {"agree": 0, "disagree": 0, "too_close_to_tell": 1}}, "HSE06 against r²SCAN": {"on_each_member's_sign": {"agree": 2, "disagree": 0}, "on_each_pair's_order": {"agree": 0, "disagree": 0, "too_close_to_tell": 1}, "mean_difference": 0.065, "mean_absolute_difference_as_percent_of_the_mean_size": 6.6, "mean_absolute_difference_in_changes_between_members_as_percent_of_their_mean_size": 41.2}, "PBEsol against r²SCAN": {"on_each_member's_sign": {"agree": 2, "disagree": 0}, "on_each_pair's_order": {"agree": 1, "disagree": 0}, "mean_difference": -0.16, "mean_absolute_difference_as_percent_of_the_mean_size": 16.2, "mean_absolute_difference_in_changes_between_members_as_percent_of_their_mean_size": 11.8}}}, {"quantity": "C 1s binding energy from the clean face's vacuum level, in eV", "methods_and_checks": ["Plane-wave PAW DFT in VASP 6.6.1, as the difference of total energies with and without a core hole, corrected on a surface for the hole's periodic images. Each functional takes the same structure, which r²SCAN+rVV10 in our DFT code relaxed, mostly from a learned potential's proposal. Each element's binding energies are tied to one measured line, so the functionals' agreement on their size shows little, and it's their changes between members that test them. The runs have a frozen core, and on our test molecules r²SCAN's 2p shifts of Al, Si, P and S were on average 6 to 7% larger than all-electron PySCF's, by up to 0.6 eV, and some metals' were off by as large a share or more. A small shift whose initial- and final-state parts nearly cancel can be off by a larger one. A member with unlike atoms of an element gives the sort that its note names. Unless the quantity names an element, that atom can be of another element from one member to the next, as the one that binds comes first. Outside metals each face has its own zero, its vacuum level, so a change of binding energy between faces includes that of their potentials, and spectra wouldn't show it as it stands. Members can differ in their site and coverage, and their own records have the known errors."], "members": [{"member": "bare Si₀.₅Ge₀.₅(100), with buckled dimers (p(2×2))", "note": "1s of C in aniline, bonded to 2 C and N; its own record has a doubt. Its energy was slow to settle, probably as electrons drifted into a level that the hole pulls down, so every functional's value may include some or all of that transfer.", "HSE06": 291.39, "PBEsol": 291.31}, {"member": "Si₀.₅Ge₀.₅(100)-(2×1), with one Cl on each dimer atom", "note": "1s of C in aniline, bonded to 2 C and N", "r²SCAN": 291.47, "HSE06": 291.54, "PBEsol": 291.44}]}, {"quantity": "shift from free aniline's C bonded to N and 2 C, in eV", "methods_and_checks": ["Plane-wave PAW DFT in VASP 6.6.1, as the difference of total energies with and without a core hole, corrected on a surface for the hole's periodic images. Each functional takes the same structure, which r²SCAN+rVV10 in our DFT code relaxed, mostly from a learned potential's proposal. Each element's binding energies are tied to one measured line, so the functionals' agreement on their size shows little, and it's their changes between members that test them. The runs have a frozen core, and on our test molecules r²SCAN's 2p shifts of Al, Si, P and S were on average 6 to 7% larger than all-electron PySCF's, by up to 0.6 eV, and some metals' were off by as large a share or more. A small shift whose initial- and final-state parts nearly cancel can be off by a larger one. A member with unlike atoms of an element gives the sort that its note names. Unless the quantity names an element, that atom can be of another element from one member to the next, as the one that binds comes first. Outside metals each face has its own zero, its vacuum level, so a change of binding energy between faces includes that of their potentials, and spectra wouldn't show it as it stands. Members can differ in their site and coverage, and their own records have the known errors."], "members": [{"member": "bare Si₀.₅Ge₀.₅(100), with buckled dimers (p(2×2))", "note": "1s of C in aniline, bonded to 2 C and N; counted from free aniline's C bonded to N and 2 C; its own record has a doubt. Its energy was slow to settle, probably as electrons drifted into a level that the hole pulls down, so every functional's value may include some or all of that transfer.", "r²SCAN": 0.0, "HSE06": -0.02, "PBEsol": -0.09}, {"member": "Si₀.₅Ge₀.₅(100)-(2×1), with one Cl on each dimer atom", "note": "1s of C in aniline, bonded to 2 C and N; counted from free aniline's C bonded to N and 2 C", "r²SCAN": 0.13, "HSE06": 0.13, "PBEsol": 0.04}], "agreement": {"margin": 0.1, "all methods": {"on_each_member's_sign": {"agree": 0, "disagree": 0, "too_close_to_tell": 2}, "on_each_pair's_order": {"agree": 1, "disagree": 0}}, "HSE06 against r²SCAN": {"on_each_member's_sign": {"agree": 1, "disagree": 0, "too_close_to_tell": 1}, "on_each_pair's_order": {"agree": 1, "disagree": 0}, "mean_difference": -0.01, "mean_absolute_difference_as_percent_of_the_mean_size": null, "mean_absolute_difference_in_changes_between_members_as_percent_of_their_mean_size": 15.4}, "PBEsol against r²SCAN": {"on_each_member's_sign": {"agree": 0, "disagree": 0, "too_close_to_tell": 2}, "on_each_pair's_order": {"agree": 1, "disagree": 0}, "mean_difference": -0.09, "mean_absolute_difference_as_percent_of_the_mean_size": null, "mean_absolute_difference_in_changes_between_members_as_percent_of_their_mean_size": 0.0}}}, {"quantity": "shift from free aniline's C bonded to H and 2 C, in eV", "methods_and_checks": ["Plane-wave PAW DFT in VASP 6.6.1, as the difference of total energies with and without a core hole, corrected on a surface for the hole's periodic images. Each functional takes the same structure, which r²SCAN+rVV10 in our DFT code relaxed, mostly from a learned potential's proposal. Each element's binding energies are tied to one measured line, so the functionals' agreement on their size shows little, and it's their changes between members that test them. The runs have a frozen core, and on our test molecules r²SCAN's 2p shifts of Al, Si, P and S were on average 6 to 7% larger than all-electron PySCF's, by up to 0.6 eV, and some metals' were off by as large a share or more. A small shift whose initial- and final-state parts nearly cancel can be off by a larger one. A member with unlike atoms of an element gives the sort that its note names. Unless the quantity names an element, that atom can be of another element from one member to the next, as the one that binds comes first. Outside metals each face has its own zero, its vacuum level, so a change of binding energy between faces includes that of their potentials, and spectra wouldn't show it as it stands. Members can differ in their site and coverage, and their own records have the known errors."], "members": [{"member": "bare Si₀.₅Ge₀.₅(100), with buckled dimers (p(2×2))", "note": "1s of C in aniline, bonded to H and 2 C; counted from free aniline's C bonded to H and 2 C (the one at 290.08 eV in r²SCAN, 1.39 and 1.39 Å from its heavy neighbours); its own record has a doubt. Its energy was slow to settle, probably as electrons drifted into a level that the hole pulls down, so every functional's value may include some or all of that transfer. Of its like atoms that share a line, only the one with the hole gives the shift. They differ in the gas, so a step to another member can include a change of atom.", "r²SCAN": 0.0, "HSE06": -0.02, "PBEsol": -0.05}, {"member": "Si₀.₅Ge₀.₅(100)-(2×1), with one Cl on each dimer atom", "note": "1s of C in aniline, bonded to H and 2 C; counted from free aniline's C bonded to H and 2 C (the one at 290.07 eV in r²SCAN, 1.39 and 1.39 Å from its heavy neighbours). Of its like atoms that share a line, only the one with the hole gives the shift. They differ in the gas, so a step to another member can include a change of atom.", "r²SCAN": 0.25, "HSE06": 0.24, "PBEsol": 0.17}], "agreement": {"margin": 0.1, "all methods": {"on_each_member's_sign": {"agree": 1, "disagree": 0, "too_close_to_tell": 1}, "on_each_pair's_order": {"agree": 1, "disagree": 0}}, "HSE06 against r²SCAN": {"on_each_member's_sign": {"agree": 1, "disagree": 0, "too_close_to_tell": 1}, "on_each_pair's_order": {"agree": 1, "disagree": 0}, "mean_difference": -0.015, "mean_absolute_difference_as_percent_of_the_mean_size": 12.0, "mean_absolute_difference_in_changes_between_members_as_percent_of_their_mean_size": 4.0}, "PBEsol against r²SCAN": {"on_each_member's_sign": {"agree": 1, "disagree": 0, "too_close_to_tell": 1}, "on_each_pair's_order": {"agree": 1, "disagree": 0}, "mean_difference": -0.065, "mean_absolute_difference_as_percent_of_the_mean_size": 52.0, "mean_absolute_difference_in_changes_between_members_as_percent_of_their_mean_size": 12.0}}}, {"quantity": "shift from the substrate's own line, of a surface atom that the species has changed, in eV", "methods_and_checks": ["Plane-wave PAW DFT in VASP 6.6.1, as the difference of total energies with and without a core hole, corrected on a surface for the hole's periodic images. Each functional takes the same structure, which r²SCAN+rVV10 in our DFT code relaxed, mostly from a learned potential's proposal. Each element's binding energies are tied to one measured line, so the functionals' agreement on their size shows little, and it's their changes between members that test them. The runs have a frozen core, and on our test molecules r²SCAN's 2p shifts of Al, Si, P and S were on average 6 to 7% larger than all-electron PySCF's, by up to 0.6 eV, and some metals' were off by as large a share or more. A small shift whose initial- and final-state parts nearly cancel can be off by a larger one. A member with unlike atoms of an element gives the sort that its note names. Unless the quantity names an element, that atom can be of another element from one member to the next, as the one that binds comes first. Outside metals each face has its own zero, its vacuum level, so a change of binding energy between faces includes that of their potentials, and spectra wouldn't show it as it stands. Members can differ in their site and coverage, and their own records have the known errors."], "members": [{"member": "bare Si₀.₅Ge₀.₅(100), with buckled dimers (p(2×2))", "note": "2p3/2 of surface Si bonded to Si and 2 Ge, and to N of the species", "r²SCAN": 0.63, "HSE06": 0.67, "PBEsol": 0.58}, {"member": "Si₀.₅Ge₀.₅(100)-(2×1), with one Cl on each dimer atom", "note": "2p3/2 of surface Si bonded to Cl, Si and 2 Ge, and to N of the species", "r²SCAN": 1.26, "HSE06": 1.32, "PBEsol": 1.12}], "agreement": {"margin": 0.1, "all methods": {"on_each_member's_sign": {"agree": 2, "disagree": 0}, "on_each_pair's_order": {"agree": 1, "disagree": 0}}, "HSE06 against r²SCAN": {"on_each_member's_sign": {"agree": 2, "disagree": 0}, "on_each_pair's_order": {"agree": 1, "disagree": 0}, "mean_difference": 0.05, "mean_absolute_difference_as_percent_of_the_mean_size": 5.3, "mean_absolute_difference_in_changes_between_members_as_percent_of_their_mean_size": 3.2}, "PBEsol against r²SCAN": {"on_each_member's_sign": {"agree": 2, "disagree": 0}, "on_each_pair's_order": {"agree": 1, "disagree": 0}, "mean_difference": -0.095, "mean_absolute_difference_as_percent_of_the_mean_size": 10.1, "mean_absolute_difference_in_changes_between_members_as_percent_of_their_mean_size": 14.3}}}]}